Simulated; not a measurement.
{"formula": "Co3GaAl2", "space_group": "P4/mmm", "property": "relaxed structure and formation energy", "method": {"name": "r²SCAN", "program": "dft", "known_error": "On magnetic metals in our tests, it missed measured formation enthalpies by 0.08 eV per atom and volumes by 2% on average. Its competing phases and elements may have used one too. Put on one zero, their energies agreed within 0.13 meV per atom in nine of ten, but about one magnetic run in fifty ended in another state."}, "notes": ["A learned potential took the relaxation's first steps, and DFT finished it. No distortion of lower symmetry was looked for, except any that an order of spins or orbitals brings, so the crystal may be unstable against one.", "The hull is built from a list of measured and predicted phases of these elements, in the same method. Most of those were relaxed by a learned potential and then loosely by DFT, which in a few left the potential's cell as it was.", "In our tests the cohesive energies of 22 transition metals missed by 0.4 eV per atom on average, and a compound carries its elements' errors in proportion.", "The states at the Fermi level are averaged over about 0.1 eV.", "A label such as Co1 counts that element's sites, in the structure's order.", "The formation energy is relative to ferromagnetic fcc Co (lower in r²SCAN than its usual form), α-Ga and fcc Al.", "Our list of phases has no other structure of this formula, so none was compared.", "r²SCAN puts the magnetic metals Cr, Fe and Co too low in energy beside many of their compounds, so one that has been made can seem unstable, most of all where that element is among its competing phases. In our tests, the formation energies of CoSb, Co₂P, Zr₂Co, HfCo₂, FeGe, FeSi and Cr₃Si lay about 0.1 to 0.2 eV per atom above measured ones, but those of Pt's alloys with Cr or Fe (CrPt₃, FePt, FePt₃ and Fe₃Pt) lay about as far below.", "r²SCAN can give a metal moments that are too large, or that the real one lacks, and can choose the wrong order."], "caution": "Some of these results are doubtful; see the notes after them.", "values": {"formation_energy_eV_per_atom": -0.423, "energy_above_hull_meV_per_atom": 0, "cohesive_energy_eV_per_atom": 4.46, "band_gap_eV": 0.0, "states_at_fermi_level_per_eV_per_atom": 0.2, "unenhanced_sommerfeld_coefficient_mJ_per_K2_per_mol_of_atoms": 0.47, "density_g_per_cm3": 7.24, "volume_Å3_per_atom": 11.48, "magnetic_order": "antiferromagnetic", "kind_of_order_is_decided_in_this_method": true, "net_moment_μB_per_formula_unit": 0.0, "dimensions_of_bonding": 3, "is_polar": false, "nearest_neighbours_Å": {"Co–Al": 2.46, "Co–Ga": 2.46}, "neighbours": {"Co1": "8 Al at 2.46 Å and 6 Co (2 at 2.81 and 4 at 2.86 Å)", "Co2": "4 Ga at 2.46 Å, 4 Al at 2.47 Å and 6 Co (2 at 2.81 and 4 at 2.86 Å)", "Ga": "8 Co at 2.46 Å, 2 Al at 2.82 Å and 4 Ga at 2.86 Å", "Al": "8 Co (4 at 2.46 and 4 at 2.47 Å), 5 Al (1 at 2.79 and 4 at 2.86 Å) and 1 Ga at 2.82 Å"}, "lowest_mixture_of_other_formulas": [{"formula": "Co2GaAl", "space_group": "P4/mmm", "share_of_atoms": 0.667, "formation_energy_eV_per_atom": -0.365, "structure_is_from": "the Materials Project"}, {"formula": "CoAl", "space_group": "Pm-3m", "share_of_atoms": 0.333, "formation_energy_eV_per_atom": -0.537, "structure_is_from": "the Materials Project"}], "energy_above_that_mixture_meV_per_atom": 0}, "structure": {"cell": {"a": 2.858, "c": 8.432}, "sites": [["Co", "1a", 0, 0, 0], ["Co", "2g", 0, 0, 0.3333], ["Ga", "1d", 0.5, 0.5, 0.5], ["Al", "2h", 0.5, 0.5, 0.1656]], "relaxed_in": "r²SCAN", "before_relaxation": {"source": "a calculated one from the Alexandria database", "space_group": "P4/mmm", "cell": {"a": 2.865, "c": 8.559}, "sites": [["Co", "1a", 0, 0, 0], ["Co", "2g", 0, 0, 0.3325], ["Ga", "1d", 0.5, 0.5, 0.5], ["Al", "2h", 0.5, 0.5, 0.1653]]}}, "notes_on_the_results": {"notes": ["The relaxed crystal is itself among the listed phases, one from Alexandria.", "In its magnetic order, a distortion strains the crystal by up to 1.6%, which is averaged out in the structure that is given.", "Its electrons could fill whole bands, but these overlap the next by at least 1.02 eV."]}, "run_times": {"relaxation_and_ground_state": ["The learned potential PET-OMat, first guess at the structure, which DFT may not use (6 atoms): 7 s on 4 vCPUs (AMD EPYC).", "r²SCAN single point, 3 runs (spin-polarised): from 37 s (12 atoms, 300 k-points, light settings) to 2.2 min (12 atoms, 392 k-points, light settings) on 4 vCPUs (AMD EPYC), summing to 3.7 min.", "r²SCAN relaxation (6 atoms, 486 k-points, spin-polarised, 6 steps): 20 s on 4 vCPUs (AMD EPYC).", "r²SCAN relaxation, 6 runs (12 atoms, spin-polarised): from 10 s (800 k-points, 4 steps) to 16 s (800 k-points, 5 steps) on 16 vCPUs (AMD EPYC), summing to 76 s.", "r²SCAN single point, 14 runs: from 6 s (6 atoms, 600 k-points, light settings) to 22 s (6 atoms, 1,600 k-points, spin-polarised) on 4 vCPUs (AMD EPYC), summing to 3.3 min.", "r²SCAN single point, 8 runs (12 atoms, spin-polarised): from 8 s (400 k-points, light settings) to 13 s (800 k-points) on 16 vCPUs (AMD EPYC), summing to 85 s.", "r²SCAN single point with band energies (12 atoms, 800 k-points, bands at 270 k-points, spin-polarised): 23 s on 16 vCPUs (AMD EPYC).", "Together these used 79 vCPU-minutes."]}}